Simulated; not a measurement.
{"property": "XPS core-level shifts at a defect", "host": "4H-SiC", "formula": "SiC", "space_group": "P6_3mc", "defect": "B on a site of Si next to vanadium (V, which isn't a vacancy) on a site of Si", "symbol": "B_Si–V_Si(0)", "charge": 0, "series": ["Core-level shifts of B in 4H-SiC", "Core-level shifts of V in 4H-SiC", "Core-level shifts of the host's atoms around a guest on a site of Si next to vanadium (V, which isn't a vacancy) on a site of Si in 4H-SiC"], "method": "Every value is calculated by DFT, and not measured, in the plane-wave PAW program VASP 6.6.1. The cell has 160 sites, on a lattice from r²SCAN in our DFT code, with one mean-value k-point, a cutoff of 410 eV and the PAW files B_GW, C, Si_GW and V_sv. The start is the lowest state of this charge in an earlier search of many sites, shapes and spins, in r²SCAN and HSE06. Its relaxation is in the meta-GGA r²SCAN, as a closed shell. That state's bonds, charges and core levels are used to choose at most three atoms, within 5.5 Å of the defect. On that structure, r²SCAN, the screened hybrid HSE06 and the GGA PBEsol give each one's binding energy as the difference of two total energies (ΔSCF), without and with a whole core hole. Its electron leaves the cell, the valence electrons relax, and the atoms and the other core electrons are held. The hole has no spin, and there is no spin–orbit coupling. Such an energy holds a constant of the PAW file, so only its shift is given, from a reference in the same supercell. Our own code aligns each cell with the perfect one by its far atoms' core levels, and takes out the potential of a charged defect's images, as Kumagai and Oba's point charges (Phys. Rev. B 89, 195205) in the crystal's calculated static permittivity. Bader charges are from critic2, with the smooth valence density summed in the whole density's basins, so they can differ from all-electron ones. The warm-ups start from neutral atoms' density, which in a charged cell draws a harmless warning from VASP's mixer (BRMIX).", "definitions": "A positive shift is to a higher binding energy. It's that between two peaks of one sample, with one Fermi level, in the limit of few defects. A defect that moves the Fermi level also moves all the peaks together, which isn't counted. A charged defect's own potential is counted, with no screening by free carriers or by a nearby defect of the other sign. The initial-state part is from the Kohn–Sham core level in the ground state, and the screening part is the rest, which is negative where the electrons screen the hole better than at the reference. The final state is the one that an SCF with a closed shell reached, and there are no satellites, widths or intensities. Few atoms lie beside a dilute defect, so a shift doesn't show that its peak could be seen. A small v is a vacancy.", "lab_check": "This method missed its lab check, whose mark was a mean miss of 25%. On 36 shifts of a host's atom with one or two known bonds changed, r²SCAN's mean miss was 0.63 eV, or 56% of the measured shifts' mean size (59% in HSE06 and 52% in PBEsol). Of the 34 that were measured at 0.3 eV or more, it gave 33 the right sign and 1 almost no shift, but it gave the smaller shift of Si–H in silicon the wrong sign. All are lines of O, C, Si, Ge or As, so no metal's line was checked, and none was measured at a lone defect in a bulk crystal. They are of the same bond at a surface, at an interface or in a film, where its strain, screening and charge differ. Our shift was too large in 13 of the 14 where our defect was charged (mostly O–H), and too small in 15 of the 22 where it was neutral. On 6 shifts between two forms of a guest, mostly in heavily doped or implanted samples, r²SCAN's mean miss was 2.55 eV (89%), with every sign right. Most of that miss is from two shifts in SiO₂ between forms of opposite charge, which it made about 2.5 times too large.", "known_error": "In our tests in r²SCAN, a cell about twice as large moved 35 shifts at 16 charged defects by a mean 0.02 eV (1.5% of their mean size) and at most 0.08, and 12 shifts at 6 neutral ones by a mean 0.04 eV (6%) and at most 0.15, at a deep defect in silicon. A cutoff of 600 eV with harder PAW files for the light elements moved 20 shifts by a mean 0.01 eV (0.7%). Like atoms' core levels in the perfect cells differ by up to 0.04 eV, and mostly by under 0.01, so a shift of under 0.1 eV means little. Searching 61 defects again, with three times the random moves, found a lower state at 7 of their 183 stable charges (4%).", "notes": ["In our test on one pair of gas molecules, the frozen core of this PAW file for B made the B 1s shift 7% larger than all-electron ΔSCF's in PySCF."], "lines": [{"line": "B 1s", "atom": "B1", "which": "the defect's own B", "neighbours_in_r²SCAN": "4 C at 1.74 to 1.82 Å", "Bader_charge_in_r²SCAN_e": 1.7, "against": "the line of B_Si(-1) in the same crystal", "shift_eV": {"r²SCAN": 0.56, "HSE06": 0.57, "PBEsol": 0.54}, "agreement_between_methods": "The three methods agree on the sign. They span 0.03 eV, or 5% of their mean size.", "parts_in_r²SCAN_eV": {"initial_state": 0.6, "screening": -0.04}, "alignment_and_images_included_in_r²SCAN_eV": 0.34, "reference_sites_in_r²SCAN": [{"neighbours": "4 C at 1.77 to 1.78 Å", "Bader_charge_e": 1.7}]}, {"line": "V 2p", "atom": "V2", "which": "the defect's own V", "neighbours_in_r²SCAN": "4 C at 1.90 to 1.96 Å", "Bader_charge_in_r²SCAN_e": 1.63, "against": "the line of V_Si(+1) in the same crystal", "note": "With the hole in the reference the lowest empty level lies only 0.17 eV in PBEsol above the highest filled one, at this k-point. So some charge may have fallen towards that hole, or another final state may lie close by, and this shift is less sure.", "shift_eV": {"r²SCAN": -0.46, "HSE06": -0.47, "PBEsol": -0.44}, "agreement_between_methods": "The three methods agree on the sign. They span 0.03 eV, or 7% of their mean size.", "parts_in_r²SCAN_eV": {"initial_state": -0.44, "screening": -0.02}, "alignment_and_images_included_in_r²SCAN_eV": -0.4, "reference_sites_in_r²SCAN": [{"neighbours": "4 C at 1.91 to 1.92 Å", "Bader_charge_e": 1.62}]}, {"line": "C 1s", "atom": "C6", "which": "the C whose bonds the defect changes most, or one of several such, which is on or near a site of its own, 1.8 Å from the nearest part of the defect", "neighbours_in_r²SCAN": "1 B at 1.82 Å, 1 V at 1.90 Å and 2 Si at 1.90 Å", "Bader_charge_in_r²SCAN_e": -2.12, "against": "the line of C on the same kind of site in the perfect crystal", "shift_eV": {"r²SCAN": -0.16, "HSE06": -0.09, "PBEsol": -0.15}, "shift_from_the_mean_line_of_all_its_sites_eV": {"r²SCAN": -0.19, "HSE06": -0.11, "PBEsol": -0.18}, "agreement_between_methods": "The three methods don't settle the sign, as at least one is within 0.1 eV of zero. They span 0.07 eV, or 52% of their mean size.", "parts_in_r²SCAN_eV": {"initial_state": 0.23, "screening": -0.39}, "alignment_and_images_included_in_r²SCAN_eV": -0.07, "reference_sites_in_r²SCAN": [{"is_this_atom's": true, "share": 0.5, "neighbours": "4 Si at 1.88 to 1.90 Å", "Bader_charge_e": -2.73, "shift_from_the_mean_eV": -0.03}, {"share": 0.5, "neighbours": "4 Si at 1.89 Å", "Bader_charge_e": -2.73, "shift_from_the_mean_eV": 0.03}]}], "structure_in_r²SCAN": {"shape": "One B lies on a 4-fold site of Si, with 4 C at 1.74 to 1.82 Å. One V lies on a 4-fold site of Si, with 4 C at 1.90 to 1.96 Å. Those two atoms are 3.04 Å apart. The site of Si that holds B is of kind 2 of 2, which has 4 C at 1.89 to 1.90 Å in the perfect crystal. The site of Si that holds V is of kind 1 of 2, which has 4 C at 1.88 to 1.89 Å in the perfect crystal.", "largest_force_eV_per_Å": 0.02, "triplet_above_the_closed_shell_at_this_structure_and_k_point_eV": 1.65, "nearest_and_most_shifted_atoms": {"columns": "atom, x, y and z (Å from the defect's middle), Bader charge (e), and initial-state shift (eV; B 1s, C 1s, Si 2p and V 2p) from its own site in the perfect crystal, or for one of the defect's own atoms from its reference", "rows": ["B1 0.760 0.439 -1.240 +1.70 +0.60", "V2 -0.760 -0.439 1.240 +1.63 -0.44", "C3 2.187 -0.400 -1.779 -2.58 -0.16", "C4 0.747 2.095 -1.780 -2.58 -0.16", "C5 -0.692 -0.399 -1.775 -2.57 -0.01", "C6 0.785 0.455 0.580 -2.12 +0.23", "C7 -2.370 0.468 0.691 -2.35 +0.26", "C8 -0.781 -2.287 0.690 -2.35 +0.25", "C9 -0.788 -0.451 3.204 -2.37 +0.33", "Si10 2.265 -0.442 -3.669 +2.72 -0.16", "Si11 0.748 2.186 -3.669 +2.72 -0.16", "Si12 -0.771 -0.443 -3.675 +2.72 -0.12", "Si13 3.779 0.433 -1.194 +2.71 -0.16", "Si14 2.264 3.056 -1.193 +2.71 -0.16", "Si15 -2.287 0.441 -1.215 +2.71 +0.04", "Si16 -0.764 -2.201 -1.216 +2.71 +0.04", "Si17 -2.343 -3.131 1.338 +2.73 +0.16", "Si18 -3.884 -0.462 1.338 +2.73 +0.16", "Si19 -2.341 -1.349 3.843 +2.72 +0.17"]}, "references": {"B_Si(-1)": "One B lies on a 4-fold site of Si, with 4 C at 1.77 to 1.78 Å. The site of Si that holds B is of kind 2 of 2, which has 4 C at 1.89 to 1.90 Å in the perfect crystal.", "V_Si(+1)": "One V lies on a 4-fold site of Si, with 4 C at 1.91 to 1.92 Å. The site of Si that holds V is of kind 2 of 2, which has 4 C at 1.89 to 1.90 Å in the perfect crystal."}, "primitive_cell_Å": ["3.0779 0.0000 0.0000", "-1.5390 2.6655 0.0000", "0.0000 0.0000 10.0772"], "supercell_matrix": [[0, 4, 0], [2, -1, -1], [-5, -2, 0]], "nearest_image_Å": 12.3}, "run_times": ["r²SCAN relaxation in VASP, with core levels and a triplet's single point, 3 runs (160 atoms): 277 to 674 s each on 16 vCPUs (AMD EPYC, Intel Xeon).", "r²SCAN relaxation of the perfect cell in VASP, with core levels and Bader charges (160 atoms): 369 s on 16 vCPUs (AMD EPYC).", "r²SCAN single point in VASP, and its Bader charges in critic2, 4 runs (160 atoms): 160 to 232 s each on 16 vCPUs (AMD EPYC, Intel Xeon).", "r²SCAN single points without a core hole and with each, in VASP, from a semilocal warm-up, 4 runs (160 atoms): 444 to 1,152 s each on 16 vCPUs (AMD EPYC, Intel Xeon).", "HSE06 single point without a core hole, in VASP, from a semilocal warm-up, 4 runs (160 atoms): 400 to 651 s each on 16 vCPUs (AMD EPYC).", "HSE06 single point with a core hole, in VASP, from a semilocal warm-up, 7 runs (160 atoms): 538 to 5,292 s each on 16 vCPUs (AMD EPYC, Intel Xeon).", "PBEsol single points without a core hole and with each, in VASP, from a semilocal warm-up, 4 runs (160 atoms): 192 to 811 s each on 16 vCPUs (AMD EPYC).", "PBEsol single point without a core hole, in VASP, from a semilocal warm-up (160 atoms): 72 s on 16 vCPUs (AMD EPYC)."]}